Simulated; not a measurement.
{"formula": "NiRhCuIn", "space_group": "F-43m", "property": "Bader charges", "method": {"name": "r²SCAN, with Bader's analysis of the density", "program": "our DFT code", "known_error": "In our tests on over 100 crystals, our DFT code's and VASP's mean charges of an element differed by 0.01 e in the median, and by about 0.3 e at most, in perchlorates, where our DFT code's match a calculation with all the electrons."}, "notes": ["A Bader charge is not an oxidation state: in a salt it's usually smaller, and in an alloy it also counts how the atoms share the space.", "Our own script averages the atoms' charges, and gives any maximum of the density on a bond between two like atoms of a non-metal or metalloid to those atoms.", "Electrons between the atoms, as in an electride, count as an atom's unless the density has a maximum there."], "structure": {"cell": {"a": 6.053}, "sites": [["Ni", "4a", 0, 0, 0], ["Rh", "4b", 0.5, 0.5, 0.5], ["Cu", "4c", 0.25, 0.25, 0.25], ["In", "4d", 0.75, 0.75, 0.75]], "relaxed_in": "r²SCAN", "starting_structure": "a calculated one from the Alexandria database"}, "values": {"mean_charges_e": {"Ni": -0.1, "Rh": -0.6, "Cu": 0.09, "In": 0.61}, "mean_basin_volumes_Å3": {"Ni": 12.5, "Rh": 16.8, "Cu": 11.8, "In": 14.3}}, "ground_state": {"method": "r²SCAN", "program": "our DFT code", "energy_above_hull_meV_per_atom": 110, "magnetic_order": "none"}, "run_times": {"this_property": ["Our DFT code, r²SCAN single point with Bader charges (4 atoms, 16×16×16 k-mesh): 25 s on 4 vCPUs (AMD EPYC)."]}}